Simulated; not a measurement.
{"property": "binding of a point defect to a dislocation", "host": "AlAs", "host_structure": "zinc-blende", "dislocation": "perfect 60° dislocation", "burgers_vector": "1/2⟨110⟩, 4.02 Å long", "line": "⟨110⟩", "glide_plane": "{111}", "core": "Al core", "form": "glide set, with a 5/7 ring and a single period (rings as seen along the line)", "defect": "O in place of As", "series": ["Substitutes for As, and its vacancy, at the perfect 60° dislocation (Al core) in AlAs, by defect", "O in place of As at the dislocations of AlAs, by dislocation"], "definition": "The defect's energy in the perfect crystal less that at its best place found at the core, each over the same cell without it, so that a positive value means attraction. The defect is defined by the atoms added and removed, and may take any shape. The main value has the Fermi level at the middle of each method's own gap, and on each side the charge that HSE06 makes stable there, among those found. The cores' own bands keep their filling.", "cell": "A periodic cell of 576 atoms, 16.1 Å long along the line, has two straight dislocations of opposite sign. Each lies 20 Å from the nearest other, and the cell was strained to cancel its mean stress, except along the line. They were begun undissociated, and the cell is too small for widely split partials. The two cores are chemically unlike, and can carry opposite charges, which shifts each one's electrostatic potential. One dislocation takes the defect.", "method": "Plane-wave PAW DFT in our DFT code, at 0 K, with no vibrations or spin–orbit coupling. Every run has a cutoff of 330 eV (the middle of its fade, and below the program's default for many elements), with our DFT code's larger frozen core for As, and Gaussian smearing of 0.01 eV. r²SCAN relaxed the structures, at its own lattice. The values in HSE06 and a dielectric-dependent r²SCAN hybrid (12.1% exact exchange, which is 1/ε∞ in r²SCAN) are single points on those. Each supercell's energy follows our DFT code's search for lower electronic states, magnetic ones included. The reference is a perfect supercell of 576 atoms with the same length along the line. Forces are under 0.02 eV/Å, at the k-point (¼, ¼, ¼). Charged cells have Kumagai and Oba's correction, with r²SCAN's static permittivity (a mean of 10.3), and the two cells are aligned by the potential at the atoms farthest from the cores. A charge counts only where our own test finds its carriers bound to the defect, and not spread through the cell or along a core. A carrier that only a hybrid's own relaxation would trap is missed.", "search": "At the core the learned potential PET-MAD made 57 relaxations, from unlike sites and from random leaps. At each charge of the main search another learned potential relaxed 37 starts. DFT relaxed 26 structures: the lowest of those and some sites picked for their strain or bonding, and at other charges its own lowest and some with a bond opened. The perfect crystal was searched likewise, with 14 in DFT.", "known_errors": "This kind of calculation missed its small check against measurements. In Si, r²SCAN binds neutral O 44% and neutral B 90% more strongly than measured, and neutral Au 53% more weakly, though measurements average over sites. A weaker check of sites, mostly against images of nitride alloys, passed with 9 of 10: in eight cases in GaN, AlN and diamond (four from one experiment) r²SCAN puts the solute on the observed side of the core, as its size alone would, and in GaN it picks the dislocation that gathers more Al, but not the one that gathers more Mg. Binding energies in other hosts, and the charge levels, are unchecked. In 15 repeats, a cell with 1.8 times the atoms changed r²SCAN's binding by 0.025 eV (3%) on average, and by up to 0.08 eV (20%) for a charged dopant in GaAs. In 5, a longer line changed it by 0.016 eV (1%) on average. In 29 random cases, two searches from different seeds, one twice as wide and neither with exchanges of atoms, gave main values within 0.05 eV in 25. For a vacancy and an interstitial in SiC they differed by 0.6 and 0.7 eV (19 and 66%). In 6 cases the energy at some charge differed by over 0.1 eV, so the other charges and the levels are less sure. On 67 bindings in 14 semiconductors, r²SCAN in VASP differed by 0.024 eV (2%) on average, and at most by 0.18 eV (43%), for Cu in InP. That leaves out five in which VASP ended in another spin state, and those in which it gave no value. In 58 tests of r²SCAN, PBEsol and RPBE on small cells, these settings gave forces within 0.5% of those at 600 eV with the default cores.", "doubts": ["A charged defect's binding here includes the electrostatic potential of a charged line, which depends on the distance to the other core, and in a real crystal on its screening."], "charge": {"at_the_core": -1, "in_the_perfect_crystal": 1}, "binding_energy_eV": {"r²SCAN": 2.03, "HSE06": 1.85, "dielectric-dependent r²SCAN hybrid": 1.93}, "agreement": "All find attraction. They span 0.18 eV, or 9% of their mean size.", "by_charge": {"+1": {"r²SCAN at the core": "3 Al at 1.83–1.89 Å, 0.0 μB", "r²SCAN in the perfect crystal": "3 Al at 1.93 Å, 0.0 μB", "binding_eV": {"r²SCAN": 1.39, "HSE06": 1.33}}, "0": {"r²SCAN at the core": "3 Al at 1.81–1.86 Å, 1.0 μB", "r²SCAN in the perfect crystal": "3 Al at 1.90–1.91 Å, 1.0 μB", "binding_eV": {"r²SCAN": 1.89, "HSE06": 1.83}}, "−1": {"r²SCAN at the core": "3 Al at 1.78–1.86 Å, 0.0 μB", "r²SCAN in the perfect crystal": "3 Al at 1.84–1.97 Å, 0.0 μB", "binding_eV": {"r²SCAN": 2.65, "HSE06": 2.63}}, "−2": {"r²SCAN at the core": "3 Al at 1.78–1.86 Å, 1.0 μB, but not stable while the clean core is neutral, so the core itself may hold these carriers", "r²SCAN in the perfect crystal": "not calculated"}, "−3": {"r²SCAN at the core": "3 Al at 1.78–1.86 Å, 0.0 μB, but not stable while the clean core is neutral, so the core itself may hold these carriers", "r²SCAN in the perfect crystal": "leaves electrons in a band"}}, "charge_levels": {"about": "Transitions between the charges that count, in eV above the perfect crystal's valence edge, so with no shallow, hydrogen-like ones. HSE06 has only the charges that r²SCAN makes stable, or nearly so, in or near its gap, at the core or in the crystal. The core's are given only within the window in which the clean core stays neutral, as judged by the clean array's bands and by opening or forming a bond to trap two carriers, with like trials of one.", "r²SCAN": {"crystal's_gap": 1.81, "in_the_perfect_crystal": {"+1/0": 1.14, "0/−1": 1.29}, "window": [0.4, 1.21], "at_the_core": {"+1/−1": 0.58}, "binding_eV_with_the_Fermi_level_at_the_window's_ends": [1.39, 2.57]}, "HSE06": {"crystal's_gap": 2.09, "in_the_perfect_crystal": {"+1/0": 1.41, "0/−1": 1.45}, "window": [0.43, 1.48], "at_the_core": {"+1/−1": 0.79}, "binding_eV_with_the_Fermi_level_at_the_window's_ends": [1.33, 2.63]}}, "by_place": {"about": "r²SCAN's binding at each unlike place that it relaxed, with the charge +1 there and in the perfect crystal.", "columns": ["x from the core's middle (Å)", "y", "the clean site's volume (% over the crystal's)", "nearest atoms", "binding (eV)"], "rows": [[3.6, 0.5, 0.9, "3 Al at 1.83–1.89 Å", 1.39], [-0.2, 3.2, -5.9, "3 Al at 1.85–1.89 Å", 1.12], [-0.5, 3.7, -5.9, "3 Al at 1.89–1.92 Å", 0.9], [-1.8, -0.4, 1.4, "3 Al at 1.82–1.95 Å", 0.71], [9.2, -9.6, 0.0, "3 Al at 1.92–1.94 Å", -0.01, "between the dislocations"], [-0.9, -3.7, 15.1, "3 Al at 1.90–1.99 Å", -0.25]]}, "structures_in_r²SCAN": {"about": "Of the main states. Atoms are given in Å from the guest, with z along the line, and at the core y normal to {111}. The crystal's nearest neighbours are 2.46 Å apart. A Löwdin charge depends on its basis, and suits only a comparison of the two places.", "clean_core": {"period_ang": 4.02, "in_8.03_ang_of_line": {"rings_of_3_4_5_or_7_atoms": {"5": 2, "7": 6}, "atoms_without_their_four_usual_neighbours": {"Al bonded to 1 Al and 2 As": 2, "Al bonded to 1 Al and 3 As": 2}}, "shortest_and_longest_bonds_ang": {"Al–As": [2.38, 2.64], "Al–Al": [2.53, 2.53]}, "least_and_greatest_bond_angle_deg": [92, 141]}, "at_the_core": {"ang_from_the_core's_middle": 3.8, "side": "the extra half-plane's (compressed)", "clean_site's_Voronoi_volume_percent_over_the_crystal's": 0.9, "clean_site's_neighbours": {"Al": 4}, "electron's_potential_energy_at_the_clean_site_over_the_far_atoms'_eV": -0.14, "nearest_atoms": "3 Al at 1.78–1.86 Å", "ang_off_its_site": 1.05, "host_atoms_that_moved_over_0.3_bonds": 2, "Lowdin_charge_e": -0.83, "moment_added_to_the_cell_muB": 0.0, "charge_correction_eV": 0.06, "atoms": ["O 0.00 0.00 0.00", "Al 1.76 0.19 -0.24", "Al -1.18 0.38 1.35", "Al -1.27 -0.39 -1.29", "As -0.91 2.32 -2.02", "As 2.86 -0.86 1.63", "As -0.91 2.72 1.92", "Al -1.46 -3.02 -0.88", "As 2.42 2.54 -0.21", "Al -3.51 0.35 -0.03", "As 2.64 -0.83 -2.33", "As -0.67 -0.72 3.51", "Al -1.92 3.52 -0.12", "Al 1.77 0.02 3.62", "Al 1.38 3.42 1.80", "As -0.20 -3.93 1.21", "Al 1.28 3.33 -2.19", "Al 2.26 -3.27 1.42", "As -1.07 -0.75 -4.16"]}, "in_the_perfect_crystal": {"nearest_atoms": "3 Al at 1.93 Å", "ang_off_its_site": 0.58, "host_atoms_that_moved_over_0.3_bonds": 0, "Lowdin_charge_e": -0.8, "moment_added_to_the_cell_muB": 0.0, "charge_correction_eV": 0.08, "atoms": ["O 0.00 0.00 0.00", "Al -1.14 0.81 1.32", "Al -0.19 -1.89 -0.32", "Al 1.72 0.81 -0.32", "As -0.24 0.17 3.51", "As 0.90 -3.04 1.56", "As 3.17 0.17 1.56", "Al -1.71 1.21 -2.97", "As 3.05 0.19 -2.37", "As 0.84 -2.94 -2.37", "As -1.37 3.31 1.44", "As -3.58 0.19 1.44", "As 1.95 3.31 -0.46", "As -2.48 -2.94 -0.46", "Al 3.23 -2.28 1.58", "Al -0.25 -2.28 3.59", "Al 2.07 1.00 3.59"]}}, "run_times": ["r²SCAN relaxation of the host alone in the dipole's cell, with a search for lower electronic states, in our DFT code (576 atoms): 31 s on one H100.", "a search of a defect's sites and shapes, with the learned potential PET-MAD, 2 runs (576 atoms): 167 to 391 s each on 16 vCPUs (AMD EPYC, Intel Xeon).", "r²SCAN relaxation of the defect in the dipole's cell, with a search for lower electronic states, in our DFT code, 26 runs (576 atoms): 34 to 101 s each on one H100.", "relaxations with a learned potential, and not DFT, 9 runs (576 atoms): 3 to 15 s each on one shared H100.", "r²SCAN relaxation of the host after the guest has left, in the dipole's cell, with a search for lower electronic states, in our DFT code, 9 runs (576 atoms): 34 to 46 s each on one H100.", "HSE06 single point of the defect in the dipole's cell, with a search for lower electronic states, in our DFT code, 5 runs (576 atoms): 52 to 55 s each on one H100.", "HSE06 single point of the host alone in the dipole's cell, with a search for lower electronic states, in our DFT code (576 atoms): 49 s on one H100.", "r²SCAN relaxation of carriers that the clean core traps, in the dipole's cell, with a search for lower electronic states, in our DFT code, 6 runs (576 atoms): 59 to 169 s each on one H100.", "HSE06 single point of carriers that the clean core traps, in the dipole's cell, with a search for lower electronic states, in our DFT code, 3 runs (576 atoms): 52 to 53 s each on one H100.", "dielectric-dependent r²SCAN hybrid single point of the defect in the dipole's cell, with a search for lower electronic states, in our DFT code (576 atoms): 72 s on one H100.", "dielectric-dependent r²SCAN hybrid single point of the host alone in the dipole's cell, with a search for lower electronic states, in our DFT code (576 atoms): 70 s on one H100.", "r²SCAN relaxation of the host alone in the perfect supercell, with a search for lower electronic states, in our DFT code (576 atoms): 24 s on one H100.", "r²SCAN relaxation of the defect in the perfect supercell, with a search for lower electronic states, in our DFT code, 14 runs (576 atoms): 28 to 65 s each on one H100.", "HSE06 single point of the defect in the perfect supercell, with a search for lower electronic states, in our DFT code, 3 runs (576 atoms): 51 to 53 s each on one H100.", "HSE06 single point of the host alone in the perfect supercell, with a search for lower electronic states, in our DFT code (576 atoms): 50 s on one H100.", "dielectric-dependent r²SCAN hybrid single point of the defect in the perfect supercell, with a search for lower electronic states, in our DFT code (576 atoms): 70 s on one H100.", "dielectric-dependent r²SCAN hybrid single point of the host alone in the perfect supercell, with a search for lower electronic states, in our DFT code (576 atoms): 72 s on one H100."]}